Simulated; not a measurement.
{"formula": "Ca3Al3TaSi2O14", "space_group": "P321", "property": "surface energy and band edges", "of": {"face": "(1 1 -2 0)", "terminations": ["Al, with 2 O at 0.50 Å beneath it as cut", "2 Ca, with 2 O at 0.20 Å beneath it as cut"]}, "method": {"name": "r²SCAN on a slab", "program": "dft"}, "notes": ["The cut breaks 11.7 Ca–O (2.36 to 2.84 Å) and 5.9 Al–O (1.76 to 1.77 Å) bonds per nm², for the two new faces together.", "The slab's two sides differ, so its energy and stress are their means, and any pair of numbers is in the order of the terminations.", "The slab is bare and stoichiometric. A learned potential (PET-OMat) chose its cut.", "The values leave out spin–orbit coupling.", "The remaining notes are on the crystal's structure and ground state.", "In a wide-gap oxide of Ti, V, Nb, Ta, Mo or W, the gap in r²SCAN is typically 0 to 15% below the measured edge of absorption, by our tests."], "caution": "Some of these results are doubtful; see the notes after them.", "values": {"mean_surface_energy_J_per_m2": null, "ionisation_energy_eV": null, "electron_affinity_eV": null}, "structure": {"cell": {"a": 8.019, "c": 4.909}, "sites": [["Ca", "3e", 0.4231, 0, 0], ["Al", "3f", 0.7428, 0, 0.5], ["Ta", "1a", 0, 0, 0], ["Si", "2d", "1/3", "2/3", 0.4559], ["O", "2d", "1/3", "2/3", 0.7814], ["O", "6g", 0.0917, 0.2269, 0.7586], ["O", "6g", 0.1551, 0.6834, 0.3198]], "relaxed_in": "r²SCAN", "starting_structure": "a calculated one from the Materials Cloud three-dimensional crystals database, as copied in the data set Massive Atomic Diversity", "slab": {"atoms": 115, "thickness_A": 20.0, "surface_cell": {"a": 4.91, "b": 13.89, "gamma": 90.0}}}, "ground_state": {"method": "r²SCAN", "program": "dft", "energy_above_hull_meV_per_atom": 13, "magnetic_order": "none"}, "notes_on_the_results": {"notes": ["As cut, the slab has an electric field inside, from a polar cut or from charge that passes between its sides, and it wasn't relaxed. Another termination of this face needn't have one. Such a field tilts a slab's levels, and makes its energy depend on its thickness. So its figures are unreliable, and none is given as a value."], "on_the_method": {"known_error": "None applies, since it gives no value."}}, "run_times": {"this_property": ["The learned potential PET-OMat, first guess at the structure, which DFT may not use (23 atoms): 13 s on 4 vCPUs (AMD EPYC).", "The learned potential PET-OMat, screening and relaxations of candidate slabs, 5 runs (at most 128 atoms): from 90 s (1 face) to 14 min (13 faces) on 16 vCPUs, summing to 25 min.", "r²SCAN relaxation in a fixed cell, 2 runs (8 k-points, cell with vacuum): 31 s (46 atoms, 7 steps) and 32 s (69 atoms, 6 steps) on 16 vCPUs (AMD EPYC).", "r²SCAN single point, 16 runs: from 22 s (46 atoms, 15 k-points, cell with vacuum) to 5.5 min (115 atoms, 42 k-points, cell with vacuum) on 16 vCPUs (AMD EPYC), summing to 33 min.", "r²SCAN single point, 6 runs: from 13 s (23 atoms, 45 k-points) to 39 s (46 atoms, 6 k-points, cell with vacuum) on 4 vCPUs (AMD EPYC), summing to 2.4 min.", "r²SCAN single point with band energies (69 atoms, 15 k-points, bands at 22 k-points, cell with vacuum): 75 s on 16 vCPUs (AMD EPYC).", "r²SCAN single point with band energies, 2 runs (23 atoms, 36 k-points, bands at 1 k-point): 14 s each on 4 vCPUs (AMD EPYC).", "HSE06 single point with band energies (23 atoms, 36 k-points, bands at 4 k-points): 42 s on 16 vCPUs (AMD EPYC).", "HSE06 single point (46 atoms, 6 k-points, cell with vacuum): 55 s on 16 vCPUs (AMD EPYC).", "Together these used 17 vCPU-hours.", "These runs were for 6 cuts of its faces together."]}}